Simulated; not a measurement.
{"formula": "Rh2Se3", "space_group": "P-31c", "property": "relaxed structure and formation energy", "method": {"name": "r²SCAN", "program": "dft", "known_error": "On compounds other than oxides and halides in our tests, it missed measured formation enthalpies by 0.06 eV per atom and volumes by 1.6% on average. Its competing phases and elements may have used any of our builds. Put on one zero, their energies agreed within 0.13 meV per atom in nine of ten, but about one magnetic run in fifty ended in another state."}, "notes": ["A learned potential took the relaxation's first steps, and DFT finished it. No distortion of lower symmetry was looked for, except any that an order of spins or orbitals brings, so the crystal may be unstable against one.", "The hull is built from a list of measured and predicted phases of these elements, in the same method. Most of those were relaxed by a learned potential and then loosely by DFT, which in a few left the potential's cell as it was.", "In our tests the cohesive energies of 22 transition metals missed by 0.4 eV per atom on average, and a compound carries its elements' errors in proportion.", "A label such as Rh1 counts that element's sites, in the structure's order.", "The formation energy is relative to fcc Rh and trigonal Se."], "caution": "Some of these results are doubtful; see the notes after them.", "values": {"formation_energy_eV_per_atom": -0.465, "energy_above_hull_meV_per_atom": 47, "cohesive_energy_eV_per_atom": 4.16, "band_gap_eV": 0.0, "states_at_fermi_level_per_eV_per_atom": 0.27, "unenhanced_sommerfeld_coefficient_mJ_per_K2_per_mol_of_atoms": 0.64, "density_g_per_cm3": 7.44, "volume_Å3_per_atom": 19.76, "magnetic_order": "none", "dimensions_of_bonding": 3, "is_polar": false, "nearest_neighbours_Å": {"Rh–Se": 2.47}, "neighbours": {"Rh1": "6 Se at 2.50 Å [RhSe₆ octahedron, angles 85 to 95°]", "Rh2": "6 Se at 2.52 Å and 2 Rh at 3.02 Å [RhSe₆ octahedron]", "Rh3": "6 Se (3 at 2.47 and 3 at 2.52 Å) and 1 Rh at 3.02 Å [RhSe₆ octahedron, angles 84 to 102°]", "Se": "4 Rh (1 at 2.47, 1 at 2.50 and 2 at 2.52 Å)"}, "lowest_mixture_of_other_formulas": [{"formula": "Rh3Se4", "space_group": "C2/m", "share_of_atoms": 0.7, "formation_energy_eV_per_atom": -0.495, "structure_is_by_analogy": true}, {"formula": "RhSe2", "space_group": "Pnma", "share_of_atoms": 0.3, "formation_energy_eV_per_atom": -0.517, "structure_is_from": "the Materials Project"}], "energy_above_that_mixture_meV_per_atom": 36}, "structure": {"cell": {"a": 6.37, "c": 11.246}, "sites": [["Rh", "2b", 0, 0, 0], ["Rh", "2c", "1/3", "2/3", 0.25], ["Rh", "4f", "1/3", "2/3", 0.5185], ["Se", "12i", 0.0203, 0.3457, 0.1156]], "relaxed_in": "r²SCAN", "before_relaxation": {"source": "a calculated one from the Open Quantum Materials Database", "space_group": "P-31c", "cell": {"a": 6.427, "c": 11.061}, "sites": [["Rh", "2b", 0, 0, 0], ["Rh", "2c", "1/3", "2/3", 0.25], ["Rh", "4f", "1/3", "2/3", 0.5144], ["Se", "12i", 0.0118, 0.3389, 0.1181]]}}, "notes_on_the_results": {"notes": ["The states at the Fermi level are averaged over about 0.1 eV. Its bands overlap so little that this average may be what gives it most of them, so they and the Sommerfeld coefficient are only rough.", "Through its 6 Se, Rh1 shares edges with 6 Rh, and corners with 6 Rh (Rh–Se–Rh 134°). Through its 6 Se, Rh2 shares faces with 2 Rh, and corners with 12 Rh (Rh–Se–Rh 129 to 134°). Through its 6 Se, Rh3 shares a face with 1 Rh, edges with 6 Rh, and corners with 3 Rh (Rh–Se–Rh 129°).", "The crystal lies 47 meV per atom above another structure of this formula, one from the Materials Project in space group Pbcn. That structure has a formation energy of −0.512 eV per atom and 18.3 Å³ per atom, and is listed with 20 atoms in its primitive cell. On its own mesh of k-points, that structure's gap is zero in r²SCAN. The Materials Project or the COD lists a sample in that space group.", "No lower state came from starting with parallel or opposed spins. The first, coarse run had moments, which died in the relaxation.", "It has no gap, as the valence and conduction bands overlap, by at least 0.19 eV."]}, "run_times": {"relaxation_and_ground_state": ["The learned potential PET-MAD, first guess at the structure, which DFT may not use (20 atoms): 11 s on 4 vCPUs (Intel Xeon).", "r²SCAN single point, 2 runs (20 atoms): 14 s (24 k-points, spin-polarised) and 33 s (144 k-points, light settings) on 4 vCPUs.", "r²SCAN single point, 9 runs: from 14 s (20 atoms, 144 k-points, spin-polarised, light settings) to 66 s (40 atoms, 72 k-points, spin-polarised, light settings) on 16 vCPUs, summing to 5.1 min.", "r²SCAN relaxation, 2 runs (20 atoms, 144 k-points, spin-polarised, 8 steps): 50 s to 1.8 min each on 16 vCPUs (Intel Xeon).", "r²SCAN single point with band energies, 4 runs (20 atoms, 144 k-points): from 20 s (bands at 72 k-points) to 93 s (bands at 228 k-points) on 16 vCPUs (Intel Xeon), summing to 2.8 min.", "Together these used 2.9 vCPU-hours."]}}